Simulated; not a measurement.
{"formula": "Rh3InGa2", "space_group": "P4/mmm", "property": "orbital make-up of the electronic states", "method": {"name": "r²SCAN, with Löwdin's projections of the states", "program": "our DFT code", "known_error": "In our tests on 61 crystals, our DFT code and VASP agreed within 0.05 eV on a centre and 1 point on a share nine times in ten, but another choice of orbitals often changes a share by 10 to 60% of itself, and typically moves a centre by 0.1 eV, or by 0.3 for an early metal's d and 0.7 for a metal's p."}, "notes": ["Our DFT code projects the states on free atoms' orbitals, made orthogonal by Löwdin's method, and our own script averages over energy, so counts and shares are approximate.", "A shell's centre is the mean energy of the middle 80% of its filled states, over all its element's atoms, and its marks are the means around their 10% and 90% points. Its count includes its share of the bonds, so a formally empty shell has one too.", "Energies are from the Fermi level, and states are counted down to −12 eV, or −17 for In 5s, In 5p, Ga 4s and Ga 4p. A shell may have gaps between its marks, so its centre is a mean and needn't be a level. Weight in a distant band can pull a mark far out, and the centre too.", "Densities of states are of both spins, and are converged to about 5%, except beside narrow peaks and in dips. Those at the Fermi level are averaged over about 0.1 eV, so beside a steep edge they take in its tail.", "The rest of the states lies in shells that aren't named, such as most elements' outer s, or in no orbital, as between the atoms. Most metals' empty p shells aren't projected on, so their neighbours' counts and shares take in part of that weight.", "These states are calculated without spin–orbit coupling, which would split In 5p."], "values": {"filled_shells": {"Rh 4d": {"electrons_per_atom": 8.4, "centre_eV": -2.75, "lower_mark_eV": -5.1, "upper_mark_eV": -1.2}, "In 5s": {"electrons_per_atom": 0.9, "centre_eV": -7.09, "lower_mark_eV": -9.5, "upper_mark_eV": -4.0}, "In 5p": {"electrons_per_atom": 2.0, "centre_eV": -4.28, "lower_mark_eV": -8.2, "upper_mark_eV": -1.2}, "Ga 4s": {"electrons_per_atom": 1.0, "centre_eV": -7.95, "lower_mark_eV": -10.0, "upper_mark_eV": -4.9}, "Ga 4p": {"electrons_per_atom": 2.0, "centre_eV": -4.55, "lower_mark_eV": -8.4, "upper_mark_eV": -1.6}}, "states_at_the_fermi_level_per_eV_per_atom": 0.27, "mean_states_per_eV_per_atom_in_ranges_from_the_fermi_level": {"−1.5 to 0 eV": 0.55, "−0.3 to 0 eV": 0.32, "0 to 0.3 eV": 0.28, "0 to 1.5 eV": 0.38}, "shares_at_the_fermi_level_percent": {"Rh 4d": 65, "Ga 4p": 15, "In 5p": 10, "Ga 4s": 2, "In 5s": 1, "the rest": 7}, "states_at_the_fermi_level_per_eV_per_atom_of_its_element": {"Rh 4d": 0.36, "In 5s": 0.018, "In 5p": 0.17, "Ga 4s": 0.019, "Ga 4p": 0.12}}, "structure": {"cell": {"a": 2.988, "c": 9.753}, "sites": [["Rh", "1a", 0, 0, 0], ["Rh", "2g", 0, 0, 0.3068], ["In", "1d", 0.5, 0.5, 0.5], ["Ga", "2h", 0.5, 0.5, 0.1579]], "relaxed_in": "r²SCAN", "starting_structure": "a calculated one from the Alexandria database"}, "ground_state": {"method": "r²SCAN", "program": "our DFT code", "energy_above_hull_meV_per_atom": 1, "magnetic_order": "none"}, "notes_on_the_results": {"notes": ["Within 1.5 eV of the Fermi level the density of states, per eV and atom and averaged over about 0.1 eV, is highest (1.42) at the lower end of that range. Within 1.5 eV of the Fermi level it is lowest (0.26) at +0.40 eV."]}, "run_times": {"this_property": ["Our DFT code, r²SCAN single point with density of states (6 atoms, 576 k-points, 3,388-point k-mesh for the density of states): 32 s on 4 vCPUs (AMD EPYC)."]}}